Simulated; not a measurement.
{"formula": "Fr2PbCl4", "space_group": "I4/mmm", "property": "band gap", "method": {"name": "HSE06, without phonons or spin–orbit coupling, but for the values that name the coupling", "program": "dft", "known_error": "In our tests on ten halides of Tl or Pb, HSE06 without spin–orbit coupling missed the measured gap by 0.3 eV on average, either way."}, "notes": ["The change that spin–orbit coupling makes to the gap is from HSE06 made self-consistent with it.", "If this is a halide perovskite, its gap with the coupling is far too narrow: in our tests by 0.5 eV with germanium, and in static cubic cells by 1.1 to 2.1 with tin and 1.5 with lead.", "Coordinates of k are in the reciprocal axes of the conventional cell.", "The remaining notes are on the crystal's structure and ground state.", "Nearly all the compounds of Fr from which the hull is built are copies of like elements' compounds, so a missing competing phase is likelier than usual."], "structure": {"cell": {"a": 5.603, "c": 17.546}, "sites": [["Fr", "4e", 0, 0, 0.3594], ["Pb", "2a", 0, 0, 0], ["Cl", "4c", 0, 0.5, 0], ["Cl", "4e", 0, 0, 0.163]], "relaxed_in": "r²SCAN+rVV10", "starting_structure": "a guess, made by putting other elements into another crystal's structure, with its cell estimated from like compounds, by learned potentials and a fit to DFT's volumes"}, "values": {"band_gap_eV": 3.31, "gap_type": "direct", "valence_top_at": "zone-boundary point k = (0.5, 0.5, 0)", "conduction_bottom_at": "zone-boundary point k = (0.5, 0.5, 0)", "least_direct_gap_eV": 3.31, "band_gap_with_spin_orbit_eV": 2.37, "least_direct_gap_with_spin_orbit_eV": 2.37}, "ground_state": {"method": "r²SCAN+rVV10", "program": "dft", "energy_above_hull_meV_per_atom": 17, "band_gap_eV": 2.9, "band_gap_with_spin_orbit_eV": 1.98, "magnetic_order": "none"}, "run_times": {"this_property": ["HSE06 single point with band energies, 2 runs (7 atoms, bands at 1 k-point): 9 s (32 k-points) and 9 s (3×3×3 k-mesh) on 16 vCPUs (Intel Xeon).", "HSE06+SOC single point with band energies (7 atoms, 3×3×3 k-mesh, bands at 1 k-point): 6.8 min on 32 vCPUs (Intel Xeon).", "Together these used 3.7 vCPU-hours."]}}